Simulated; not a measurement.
{"formula": "FeNi3", "space_group": "P4/mmm", "property": "relaxed structure and formation energy", "method": {"name": "r²SCAN", "program": "dft", "known_error": "On magnetic metals in our tests, it missed measured formation enthalpies by 0.08 eV per atom and volumes by 2% on average. Its competing phases and elements may have used one too. Put on one zero, their energies agreed within 0.13 meV per atom in nine of ten, but about one magnetic run in fifty ended in another state."}, "notes": ["A learned potential took the relaxation's first steps, and DFT finished it. No distortion of lower symmetry was looked for, except any that an order of spins or orbitals brings, so the crystal may be unstable against one.", "The hull is built from a list of measured and predicted phases of these elements, in the same method. Most of those were relaxed by a learned potential and then loosely by DFT, which in a few left the potential's cell as it was.", "In our tests the cohesive energies of 22 transition metals missed by 0.4 eV per atom on average, and a compound carries its elements' errors in proportion.", "The states at the Fermi level are averaged over about 0.1 eV.", "A label such as Ni1 counts that element's sites, in the structure's order.", "The formation energy is relative to ferromagnetic bcc Fe and ferromagnetic fcc Ni.", "r²SCAN puts the magnetic metals Cr, Fe and Co too low in energy beside many of their compounds, so one that has been made can seem unstable, most of all where that element is among its competing phases. In our tests, the formation energies of CoSb, Co₂P, Zr₂Co, HfCo₂, FeGe, FeSi and Cr₃Si lay about 0.1 to 0.2 eV per atom above measured ones, but those of Pt's alloys with Cr or Fe (CrPt₃, FePt, FePt₃ and Fe₃Pt) lay about as far below.", "r²SCAN can give a metal moments that are too large, or that the real one lacks, and can choose the wrong order."], "structure": {"cell": {"a": 2.48, "c": 7.052}, "sites": [["Fe", "1a", 0, 0, 0], ["Ni", "1b", 0, 0, 0.5], ["Ni", "2h", 0.5, 0.5, 0.2544]], "relaxed_in": "r²SCAN", "before_relaxation": {"source": "a calculated one from the Alexandria database", "space_group": "P4/mmm", "cell": {"a": 2.495, "c": 7.12}, "sites": [["Fe", "1a", 0, 0, 0], ["Ni", "1b", 0, 0, 0.5], ["Ni", "2h", 0.5, 0.5, 0.2509]]}}, "values": {"formation_energy_eV_per_atom": -0.044, "energy_above_hull_meV_per_atom": 86, "cohesive_energy_eV_per_atom": 4.7, "band_gap_eV": 0.0, "states_at_fermi_level_per_eV_per_atom": 1.15, "unenhanced_sommerfeld_coefficient_mJ_per_K2_per_mol_of_atoms": 2.72, "density_g_per_cm3": 8.88, "volume_Å3_per_atom": 10.84, "magnetic_order": "ferromagnetic", "kind_of_order_is_decided_in_this_method": true, "net_moment_μB_per_formula_unit": 4.97, "dimensions_of_bonding": 3, "is_polar": false, "nearest_neighbours_Å": {"Ni–Ni": 2.46, "Fe–Fe": 2.48}, "neighbours": {"Fe": "4 Fe at 2.48 Å and 8 Ni at 2.51 Å [cuboctahedron]", "Ni1": "12 Ni (8 at 2.46 and 4 at 2.48 Å) [cuboctahedron]", "Ni2": "8 Ni (4 at 2.46 and 4 at 2.48 Å) and 4 Fe at 2.51 Å [cuboctahedron]"}, "lowest_mixture_of_other_formulas": [{"formula": "Fe3Ni7", "space_group": "C2/m", "share_of_atoms": 0.625, "formation_energy_eV_per_atom": -0.11, "structure_is_from": "Alexandria"}, {"formula": "FeNi5", "space_group": "Cmmm", "share_of_atoms": 0.375, "formation_energy_eV_per_atom": -0.085, "structure_is_from": "Alexandria"}], "energy_above_that_mixture_meV_per_atom": 57}, "measured": ["Measured on Ni3Fe (Pm-3m): saturation moment per atom 1.183 μB (magnetic induction).", "Measured on Fe0.25Ni0.75 (Pm-3m): saturation moment per atom 1.22 μB (single crystal, 300 K, atomically ordered, volume magnetization).", "Measured on FeNi3 (Pm-3m): volume 11.14 Å³/atom (diffraction)."], "notes_on_the_results": {"notes": ["The crystal lies 86 meV per atom above another structure of this formula, a measured one (COD 9013941) in space group Pm-3m. That structure has a formation energy of −0.130 eV per atom and 10.8 Å³ per atom, and is listed with 4 atoms in its primitive cell. On its own mesh of k-points, that structure's gap is zero in r²SCAN."]}, "run_times": {"relaxation_and_ground_state": ["The learned potential PET-OMat, first guess at the structure, which DFT may not use (4 atoms): 12 s on 4 vCPUs (Intel Xeon).", "r²SCAN single point, 10 runs: from 7 s (4 atoms, 968 k-points, light settings) to 37 s (16 atoms, 242 k-points, spin-polarised, light settings) on 4 vCPUs (AMD EPYC), summing to 3.5 min.", "r²SCAN single point, 3 runs (16 atoms, 256 k-points, spin-polarised, light settings): 13 to 22 s each on 16 vCPUs (AMD EPYC), summing to 55 s.", "r²SCAN relaxation (4 atoms, 864 k-points, spin-polarised, 6 steps): 21 s on 4 vCPUs (AMD EPYC).", "r²SCAN relaxation, 2 runs (spin-polarised): 23 s (4 atoms, 4,800 k-points, 7 steps) and 30 s (8 atoms, 484 k-points, 8 steps) on 16 vCPUs (AMD EPYC).", "r²SCAN single point, 2 runs (spin-polarised, light settings): 20 s (8 atoms, 512 k-points) and 88 s (4 atoms, 968 k-points) on 4 vCPUs (AMD EPYC).", "r²SCAN relaxation (8 atoms, 432 k-points, spin-polarised, 9 steps): 2.3 min on 16 vCPUs (AMD EPYC).", "r²SCAN single point with band energies (4 atoms, 4,800 k-points, bands at 433 k-points, spin-polarised): 15 s on 16 vCPUs (AMD EPYC).", "Together these used 93 vCPU-minutes."]}}